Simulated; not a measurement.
{"fragment": "Si", "formula": "Si", "covered_by": "SiCl*, 7 in the cell, or 7.0 a nm²", "face": "Rh(111)", "about": "Part of a network of reactions for the thermal atomic layer deposition of Rh on itself. The slab was cut from the crystal at rev-vdW-DF2's lattice (a = 3.811 Å), and is 6.6 Å thick, with its lowest 50% of atoms held. In rev-vdW-DF2's tests of this slab with Cl, CO and an adatom, a finer k-mesh than the energies' moved an energy of adsorption by up to 0.01 eV (0.6%), a wider cell (where the site was the same) by 0.04 eV (2.1%), and more held layers by 0.06 eV (3.0%), where the percentages are of those energies' mean size. The clean slab has no moment in rev-vdW-DF2, but r²SCAN+rVV10 has a magnetic state that is 3 meV an atom lower, which isn't used.", "method": "Plane-wave PAW DFT in our DFT code. rev-vdW-DF2 made the structures and vibrations, from starts that learned potentials proposed, and r²SCAN+rVV10, optB88-vdW and RPBE are single points on those structures. optB88-vdW is close kin to rev-vdW-DF2, so their agreement shows little. RPBE has no dispersion, so it binds large fragments too weakly, to the slab and to each other. A star marks what is adsorbed. Energies are electronic, with no zero-point energy unless they say so. PET-MAD ran with D3 dispersion. The slab is Rh64, with its lowest 32 atoms held, in a cell of 1.01 nm² by 22.5 Å, with a dipole correction. Its k-mesh is 2×2 shifted for structures and 3×3 shifted for energies, which are extrapolated from a Gaussian smearing of 0.2 eV. Each energy had a search for lower electronic states. rev-vdW-DF2's also tested for a magnet, and the other methods have spin only where it found one. In a bond or a structure the slab's atoms are marked (s) and the layer's (l), and z is from the slab's highest atom under the layer alone. Atoms count as bonded within 1.22 times the sum of their covalent radii plus 0.1 Å, and hollows of different stacking aren't told apart. Wavenumbers are with the slab held still, so by the reduced mass the stretch of a bond to one of its atoms is too low, by up to about half where that atom is much the lighter. The layer is held still too, so the stretch of a heavy atom's bond to one of its light atoms can be several times too low. The layer's copies are spectators, and whatever the equation names is added to them. Every structure has that same count, which stay whole on the slab but are arranged anew, and its energy is taken against the layer alone, as its own search arranged it, which needn't be the lowest way. What is added can squeeze the spectators into the rest of a small cell, which can cost more than on a wide face at this coverage. Only a metal atom that is added, bare or in a complex, may bond to spectators, and not if one of its ligands is their like. Any other bond to one counts as another species, and so as another step. Whether such a layer would form, or last at a process's temperature, isn't tested here.", "the_layer_alone_in_rev-vdW-DF2": {"copies_by_their_bonds": {"Si to 3 Rh": 7}}, "known_errors": ["Against 9 binding energies of H, O and small molecules on Ru, Rh and Ir, derived from measurements, the mean absolute error was 0.33 eV (29% of the mean size) in rev-vdW-DF2, 0.49 (43%) in r²SCAN+rVV10, 0.33 (29%) in optB88-vdW and 0.29 (25%) in RPBE. In rev-vdW-DF2, all of them were too strong. RPBE's error is mostly that of NH₃ and two alkanes, which it binds too weakly or not at all. In rev-vdW-DF2, 7 differences between them of over 0.2 eV (0.61 on average) were 25% off, and 100% had the right sign. So rev-vdW-DF2 missed our pass mark (0.2 eV and 25%, with differences under 50% off and 85% right in sign). Trends between faces are barely tested. No measured case had a halogen, a precursor or a large ligand, or was on Mo or a compound.", "No measured case had B, Si, P, a bare cluster or a C–C scission, and the error in an energy of formation grows with each atom.", "That check is of clean faces. Among spectators only two values were checked, water's binding among O on Ru and CO's barrier to burning among O on Rh (with 0.44 of a layer, against the measured 0.5), and the mean absolute error was 0.18 eV (20% of the mean size) in rev-vdW-DF2, 0.33 (37%) in r²SCAN+rVV10, 0.18 (21%) in optB88-vdW and 0.27 (30%) in RPBE. These are too few for a pass.", "A lower arrangement may exist. A fragment that is no step's reactant has seldom had such a start.", "Of 161 random states and tops on covered faces, a search twice as long from another seed found one lower by over 0.1 eV for 29 (18%), by 1.12 eV at most, and only a higher one for 25. It found one for 1 of the 2 that had none.", "In 14 random cases with no spin in the narrower cells, VASP's r²SCAN+rVV10 gave the saddles' heights over their two ends within 0.008 eV of this program's on average (1.0% of their mean size), and 0.04 eV at worst."], "search": "The learned potential PET-MAD relaxed 72 starts, and then 32 changes to the lowest. Some were set aside, as it bonded to a spectator (17 starts); a spectator broke up (13 starts). Another learned potential relaxed the lowest again. DFT relaxed 3 of the proposed structures.", "reaction": "SiH4(g) → Si* + 2 H2(g)", "its_energy_eV": {"covered": {"rev-vdW-DF2": -1.32, "r²SCAN+rVV10": -1.39, "optB88-vdW": -1.13, "RPBE": -0.64, "range": "0.75 eV, 67% of their mean size (0.26 eV without RPBE)", "signs": "agree"}, "clean": {"rev-vdW-DF2": -1.49, "r²SCAN+rVV10": -1.54, "optB88-vdW": -1.37, "RPBE": -1.06}}, "rise_from_the_clean_face_eV": {"rev-vdW-DF2": 0.17, "r²SCAN+rVV10": 0.16, "optB88-vdW": 0.25, "RPBE": 0.41, "range": "0.25 eV, 101% of their mean size (0.09 eV without RPBE)", "signs": "agree"}, "in_rev-vdW-DF2": {"bonded": "Si to 3 Rh", "bonded_on_the_clean_face": "Si to 3 Rh", "bonds_to_the_slab_Å": {"Si1–Rh(s)": [2.31, 2.38, 2.38]}, "bader_charge_e": 0.74, "work_function_eV": {"the_layer_alone": 5.13, "with_it": 5.02}, "wavenumbers_cm-1": "187 208 337", "to_the_nearest_spectators_Å": ["Si1–Si(l) 3.18", "Si1–Si(l) 3.18", "Si1–Si(l) 3.89"], "structure_Å": "Si1 0.00 0.00 1.59; Rh(s) 0.11 -1.59 -0.18; Rh(s) -1.23 0.71 -0.22; Rh(s) 1.43 0.70 -0.18; Si(l) 0.23 -3.17 1.49; Si(l) 2.86 1.38 1.49; Si(l) -1.11 3.73 1.49"}, "run_times": ["a search for a fragment's layers with the learned potential PET-MAD (86 atoms): 1,353 s on 16 vCPUs (AMD EPYC).", "anneals by molecular dynamics, and relaxations with a learned potential, and not DFT (78 atoms): 137 s on one shared H100.", "relaxations with a learned potential, and not DFT, 2 runs (78 to 79 atoms): 1 s each on one shared H100.", "rev-vdW-DF2 relaxation of a slab in our DFT code, 7 runs (78 to 79 atoms): 38 to 66 s each on 16 vCPUs (AMD EPYC).", "rev-vdW-DF2 single point on a slab in our DFT code, with a search for lower electronic states, 4 runs (78 to 79 atoms): 22 to 416 s each on 16 vCPUs (AMD EPYC, Intel Xeon).", "a search for a fragment's poses with the learned potential PET-MAD (65 atoms): 36 s on 16 vCPUs (AMD EPYC).", "a search for a fragment's poses among spectators with the learned potential PET-MAD (79 atoms): 283 s on 16 vCPUs (AMD EPYC).", "r²SCAN+rVV10 single point on a slab in our DFT code, with a search for lower electronic states, 2 runs (78 to 79 atoms): 194 to 200 s each on 16 vCPUs (AMD EPYC, Intel Xeon).", "optB88-vdW single point on a slab in our DFT code, with a search for lower electronic states, 2 runs (78 to 79 atoms): 57 to 60 s each on 16 vCPUs (AMD EPYC).", "RPBE single point on a slab in our DFT code, with a search for lower electronic states, 2 runs (78 to 79 atoms): 38 to 42 s each on 16 vCPUs (AMD EPYC).", "rev-vdW-DF2 force constants of an adsorbate by finite differences in our DFT code (79 atoms): 116 s on 16 vCPUs (Intel Xeon)."]}